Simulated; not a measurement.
{"step": "Sc(CH3C(O)CHC(CH2)O)(acac)2* → Sc(acac)2* + CH3C(O)CHC(CH2)O*", "abbreviations": {"acac": "acetylacetonate, C5H7O2"}, "face": "Al₃Sc(111)", "about": "Part of a network of reactions for the thermal atomic layer deposition of Al3Sc on itself. The slab was cut from the crystal at rev-vdW-DF2's lattice (a = 4.094 Å), and is 7.3 Å thick, with its lowest 50% of atoms held and Al and Sc outermost. In rev-vdW-DF2 it had the lowest surface energy of 9 endings of 5 low-index faces that aren't polar, each in its smallest cell, at chemical potentials midway between those of the film's equilibria with its two neighbouring solids. In rev-vdW-DF2's tests of this slab with Cl, CO and an adatom, a finer k-mesh than the energies' moved an energy of adsorption by up to 0.03 eV (2.3%), a wider cell (where the site was the same) by 0.04 eV (2.8%), and more held layers by 0.11 eV (7.6%), where the percentages are of those energies' mean size.", "method": "Plane-wave PAW DFT in our DFT code. rev-vdW-DF2 made the structures and vibrations, from starts that learned potentials proposed, and r²SCAN+rVV10, optB88-vdW and RPBE are single points on those structures. optB88-vdW is close kin to rev-vdW-DF2, so their agreement shows little, and RPBE has no dispersion, so it binds large fragments too weakly. A star marks what is adsorbed. Each fragment is alone in its cell on a clean face, where a film that grows is crowded and rough. Energies are electronic, with no zero-point energy unless they say so. The slab is Al84Sc28, with its lowest 56 atoms held, in a cell of 2.03 nm² by 27.5 Å, with a dipole correction. Its k-mesh is 2×2 shifted for structures and 2×2 shifted for energies, which are extrapolated from a Gaussian smearing of 0.2 eV. Each energy had a search for lower electronic states. rev-vdW-DF2's also tested for a magnet, and the other methods have spin only where it found one. Wavenumbers are with the slab held still, so by the reduced mass the stretch of a bond to one of its atoms is too low, by up to about half where that atom is much the lighter. Reactants and products are each at their lowest found, and apart, from runs that aren't among those timed here. Atoms count as bonded within 1.22 times the sum of their covalent radii plus 0.1 Å, and hollows of different stacking aren't told apart.", "search": "The learned potential PET-MAD began 32 scans, and refined the lowest, which it also tried at 24 other places. Another learned potential climbed from 32 copies of the lowest tops. DFT tried 3 of the lowest paths, and a lower one may exist. Moves between sites and conformers are taken to be faster than the step. One calculator jumped between all these structures, which is the likely cause of any warning on its trajectory's energy.", "known_errors": ["Against 15 barriers of small molecules on Ru, Rh, Ir and NiAl, derived from measurements (three are those of functionals that match molecular beams, one of them RPBE), the mean absolute error was 0.41 eV (46% of the mean size) in rev-vdW-DF2, 0.50 (55%) in r²SCAN+rVV10, 0.35 (39%) in optB88-vdW and 0.16 (18%) in RPBE. On average rev-vdW-DF2 put the 7 from the gas 0.56 eV (77%) too low, the 5 splittings on the surface 0.29 eV (31%) too low and the 3 recombinations 0.28 eV (22%) too high. In rev-vdW-DF2, 29 differences between them of over 0.2 eV (0.87 on average) were 58% off, and 86% had the right sign. So rev-vdW-DF2 missed our pass mark (0.2 eV and 25%, with differences under 50% off and 85% right in sign). RPBE met it. Trends between faces are barely tested. No measured case had a halogen, a precursor or a large ligand, or was on Mo or a silicide.", "In all 26 whole reactions that were checked against tabulated enthalpies (of metal halides, carbonyls and RuO₄), all four methods put the way from the gaseous precursor to the film too far uphill, by a mean 1.6 to 1.9 eV a molecule (47% to 57% of the mean size). Their spread doesn't show this error, and how it's shared among the steps is unknown.", "A random 162 steps were searched again on PET-MAD alone, about three times as hard and from another seed. In rev-vdW-DF2 its top was over 0.1 eV lower (about 14% of a typical barrier) in 24, and that much higher in 11. Only 10 of the lower ones were converged saddles that lead to the products, and those were at most 0.5 eV lower.", "As a test of the program alone, VASP made r²SCAN+rVV10 single points on the same structures for 1099 steps of smaller fragments without spin. Its barriers differed from our DFT code's by a mean 0.004 eV (0.6% of their mean size), and by at most 0.03."], "outcome": "The top is a saddle that was converged on DFT's forces, with a negative curvature along its mode. DFT relaxations from its two sides gave the structures before and after it. Those could stop at 0.05 eV/Å, so either may be a shelf and no true minimum.", "top_above_the_reactants_eV": {"rev-vdW-DF2": 0.75, "r²SCAN+rVV10": 0.87, "optB88-vdW": 0.69, "RPBE": -0.12, "range": "0.99 eV, 163% of their mean size (0.18 eV without RPBE)"}, "reaction_energy_eV": {"rev-vdW-DF2": 0.14, "r²SCAN+rVV10": 0.14, "optB88-vdW": 0.13, "RPBE": 0.08, "range": "0.06 eV, 49% of their mean size (0.01 eV without RPBE)", "signs": "agree"}, "rates": {"about": "By transition-state theory, at kT/h over the highest in free energy of the top and the two sides, with no tunnelling, diffusion or count of equivalent paths. Where two fragments meet, a constant is per site, and is to be multiplied by both coverages. The adsorbate's atoms vibrate harmonically on a rigid slab, with imaginary modes and those under 50 cm⁻¹ raised to that, which understates the entropy of what is loosely bound.", "°C": [200, 300, 400], "forward": {"rev-vdW-DF2_zero_point_change_to_the_top_eV": 0.03, "rev-vdW-DF2_prefactor_over_the_top_at_300_°C_per_s": "8.0e+14", "log10_rate_constant_per_s": {"rev-vdW-DF2": [6.6, 8.1, 9.2], "r²SCAN+rVV10": [5.2, 7.0, 8.2], "optB88-vdW": [7.2, 8.6, 9.6], "RPBE": [12.9, 13.1, 13.1], "range": [7.7, 6.1, 4.9], "range_without_RPBE": [2.0, 1.6, 1.4]}}, "backward": {"rev-vdW-DF2_zero_point_change_to_the_top_eV": 0.04, "rev-vdW-DF2_prefactor_over_the_top_at_300_°C_per_s": "1.7e+14", "log10_rate_constant_per_s": {"rev-vdW-DF2": [7.3, 8.6, 9.4], "r²SCAN+rVV10": [6.0, 7.5, 8.5], "optB88-vdW": [7.8, 9.0, 9.8], "RPBE": [13.0, 13.0, 13.0], "range": [7.0, 5.5, 4.5], "range_without_RPBE": [1.8, 1.5, 1.3]}}}, "in_rev-vdW-DF2": {"apart": {"Sc(CH3C(O)CHC(CH2)O)(acac)2*": "Sc to 2 Al and 1 Sc; C to 1 Al and 1 Sc (×3); C to 1 Sc (×4); O to 1 Sc; O to 1 Al (×2); O to 2 Al and 1 Sc", "Sc(acac)2*": "Sc to 3 Al and 2 Sc; C to 1 Sc (×2); C to 1 Al and 1 Sc (×2); O to 1 Al and 1 Sc (×2)", "CH3C(O)CHC(CH2)O*": "O to 2 Al and 1 Sc; O to 1 Al and 1 Sc"}, "along_the_path": {"before": {"eV_against_the_top_on_the_structures_mesh": -0.02, "parting_Sc1–O14_Å": 2.38, "bonded": "Sc to 3 Al and 1 Sc; O to 2 Al and 1 Sc; O to 1 Sc (×2)"}, "top": {"eV_against_the_top_on_the_structures_mesh": 0.0, "parting_Sc1–O14_Å": 2.8, "bonded": "Sc to 3 Al and 1 Sc; C to 1 Sc; O to 2 Al and 1 Sc; O to 1 Sc (×2)"}, "after": {"eV_against_the_top_on_the_structures_mesh": -0.31, "parting_Sc1–O14_Å": 4.07, "bonded": "Sc to 3 Al and 1 Sc; C to 1 Sc (×2); O to 2 Al and 1 Sc; O to 1 Al and 1 Sc; O to 1 Sc"}}, "at_the_top": {"bonds_to_the_slab_Å": {"Sc1–Al(s)": [2.88, 3.08, 3.26], "Sc1–Sc(s)": [3.56], "C2–Sc(s)": [2.77], "O6–Al(s)": [1.95, 2.06], "O6–Sc(s)": [2.3], "O14–Sc(s)": [2.11], "O28–Sc(s)": [2.26]}, "own_bonds_Å": {"C2–C5": 1.36, "C5–O6": 1.4, "C5–C7": 1.44, "C7–C9": 1.37, "C9–C10": 1.5, "C9–O14": 1.34, "C15–C19": 1.5, "Sc1–O20": 2.04, "C19–O20": 1.28, "C19–C21": 1.4, "C21–C23": 1.4, "C23–C24": 1.49, "Sc1–O28": 2.27, "C23–O28": 1.31, "C29–C33": 1.5, "Sc1–O34": 2.08, "C33–O34": 1.29, "C33–C35": 1.42, "C35–C37": 1.42, "C37–C38": 1.5, "Sc1–O42": 2.06, "C37–O42": 1.29}, "bader_charge_e": -1.68, "bader_charges_e": {"Sc1": 1.86, "C2": -0.15, "C5": 0.41, "O6": -1.46, "C7": -0.04, "C9": 0.61, "C10": 0.02, "O14": -1.26, "C15": 0.02, "C19": 0.76, "O20": -1.18, "C21": -0.04, "C23": 0.7, "C24": -0.01, "O28": -1.24, "C29": 0.0, "C33": 0.73, "O34": -1.21, "C35": -0.17, "C37": 0.73, "C38": 0.01, "O42": -1.19}, "work_function_eV": {"clean": 4.43, "with_it": 3.42}, "d_band_centre_of_the_bonded_atoms_when_clean_eV": 1.96, "largest_move_of_a_slab_atom_Å": 0.38, "wavenumbers_cm-1": "53i 30 34 50 55 61 75 82 92 99 101 103 109 115 134 144 148 149 156 159 165 177 180 185 195 205 211 217 248 253 263 274 285 294 307 377 390 403 416 428 433 495 505 521 527 531 539 593 627 628 640 645 648 680 753 779 786 790 855 901 911 919 921 935 962 978 994 994 1000 1001 1006 1008 1011 1012 1015 1137 1160 1182 1243 1253 1261 1304 1333 1340 1341 1342 1346 1349 1355 1376 1395 1399 1408 1412 1415 1417 1419 1422 1424 1425 1464 1467 1497 1527 1532 1577 2869 2915 2919 2922 2941 2947 2949 2971 2979 2984 3003 3030 3032 3034 3036 3050 3073 3083 3111 3133", "structure_Å": "Sc1 0.00 0.00 2.31; C2 -1.96 5.34 2.70; H3 -2.34 5.71 3.65; H4 -1.24 5.99 2.17; C5 -2.18 4.06 2.30; O6 -1.73 3.72 1.02; C7 -2.93 3.07 3.03; H8 -3.43 3.46 3.92; C9 -3.08 1.73 2.79; C10 -3.89 0.86 3.71; H11 -4.73 0.43 3.15; H12 -3.27 0.03 4.06; H13 -4.28 1.42 4.57; O14 -2.53 1.07 1.76; C15 -0.72 2.08 6.10; H16 -0.17 2.78 6.75; H17 -0.93 1.16 6.65; H18 -1.69 2.53 5.83; C19 0.03 1.76 4.84; O20 -0.53 0.91 4.06; C21 1.27 2.35 4.57; H22 1.71 2.97 5.35; C23 1.99 2.27 3.37; C24 3.31 2.95 3.28; H25 4.05 2.26 2.84; H26 3.66 3.30 4.25; H27 3.25 3.81 2.59; O28 1.54 1.67 2.29; C29 -1.61 -3.98 3.35; H30 -1.27 -5.01 3.20; H31 -1.82 -3.83 4.43; H32 -2.56 -3.82 2.81; C33 -0.59 -2.97 2.93; O34 -1.00 -1.75 2.84; C35 0.77 -3.33 2.81; H36 1.03 -4.38 2.96; C37 1.81 -2.38 3.00; C38 3.17 -2.83 3.45; H39 3.23 -2.69 4.54; H40 3.36 -3.89 3.22; H41 3.95 -2.21 2.99; O42 1.62 -1.11 2.94; Sc(s) 2.09 1.87 0.11; Al(s) 1.60 -0.96 -0.14; Al(s) -1.12 -1.86 -0.12; Al(s) -0.52 0.93 -0.37; Sc(s) -2.28 5.70 -0.02; Al(s) -2.95 2.89 -0.25; Al(s) 0.00 3.83 -0.10; Sc(s) -3.27 0.08 0.05"}}, "notes": ["Whatever has over nine atoms other than H is in a wider cell than the rest. Each energy is taken against its own cell's clean slab.", "In RPBE the top lies below the reactants or the products, so the barrier is only the rise to the higher of those."], "run_times": ["a search for a fragment's poses with the learned potential PET-MAD (154 atoms): 1,943 s on 16 vCPUs (AMD EPYC).", "a search for a step's saddles with the learned potential PET-MAD (154 atoms): 3,509 s on 16 vCPUs (AMD EPYC).", "rev-vdW-DF2 search for a saddle and its ends in our DFT code, with the learned potential PET-MAD choosing the steps (154 atoms): 1,141 s on 16 vCPUs (AMD EPYC).", "rev-vdW-DF2 relaxation of a slab in our DFT code (112 atoms): 53 s on 16 vCPUs (AMD EPYC).", "rev-vdW-DF2 single point on a slab in our DFT code, with a search for lower electronic states, 3 runs (112 to 154 atoms): 47 to 405 s each on 16 vCPUs (AMD EPYC).", "r²SCAN+rVV10 single point on a slab in our DFT code, with a search for lower electronic states, 2 runs (112 to 154 atoms): 135 to 153 s each on 16 vCPUs (AMD EPYC).", "optB88-vdW single point on a slab in our DFT code, with a search for lower electronic states, 2 runs (112 to 154 atoms): 37 to 51 s each on 16 vCPUs (AMD EPYC).", "RPBE single point on a slab in our DFT code, with a search for lower electronic states, 2 runs (112 to 154 atoms): 34 to 37 s each on 16 vCPUs (AMD EPYC).", "searches for saddles and their ends with a learned potential, and not DFT (154 atoms): 29 s on one shared H100.", "rev-vdW-DF2 force constants of an adsorbate by finite differences in our DFT code, 7 runs (154 atoms): 886 to 3,240 s each on 16 vCPUs (AMD EPYC, Intel Xeon)."]}